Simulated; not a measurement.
{"formula": "TaV5W6", "space_group": "Immm", "property": "Bader charges", "method": {"name": "r²SCAN, with Bader's analysis of the density", "program": "our DFT code", "known_error": "In our tests on over 100 crystals, our DFT code's and VASP's mean charges of an element differed by 0.01 e in the median, and by about 0.3 e at most, in perchlorates, where our DFT code's match a calculation with all the electrons."}, "notes": ["A Bader charge is not an oxidation state: in a salt it's usually smaller, and in an alloy it also counts how the atoms share the space.", "Our own script averages the atoms' charges, and gives any maximum of the density on a bond between two like atoms of a non-metal or metalloid to those atoms.", "Electrons between the atoms, as in an electride, count as an atom's unless the density has a maximum there.", "The values leave out spin–orbit coupling."], "values": {"mean_charges_e": {"Ta": 0.53, "V": 0.76, "W": -0.72}, "mean_basin_volumes_Å3": {"Ta": 14.4, "V": 10.2, "W": 18.8}}, "structure": {"cell": {"a": 4.39, "b": 6.199, "c": 13.092}, "sites": [["Ta", "2a", 0, 0, 0], ["V", "2d", 0.5, 0, 0.5], ["V", "4i", 0, 0, 0.3328], ["V", "4j", 0.5, 0, 0.1676], ["W", "4h", 0, 0.2428, 0.5], ["W", "8l", 0, 0.2537, 0.1696]], "relaxed_in": "r²SCAN", "starting_structure": "a calculated one from the Alexandria database"}, "ground_state": {"method": "r²SCAN", "program": "our DFT code", "energy_above_hull_meV_per_atom": 54, "magnetic_order": "none"}, "run_times": {"this_property": ["Our DFT code, r²SCAN single point with Bader charges (12 atoms, 480 k-points): 1.7 min on 4 vCPUs (Intel Xeon)."]}}